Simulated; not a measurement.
{"material": "AlN with In on 8.33% of the cation sites, with the dopants in quasi-random arrangement 4, stress-free", "series": ["AlN with 4 In on cation sites, in a cell of 48 formula units, stress-free: the dopants' arrangement changes", "AlN with 4 X on cation sites, in a cell of 48 formula units, with the dopants in quasi-random arrangement 4, stress-free: the element X changes", "AlN with n In on cation sites, in a cell of 48 formula units, with the dopants in quasi-random arrangement 4, stress-free: the number n changes"], "method": "Plane-wave PAW DFT in our DFT code, with static nuclei, in a neutral periodic cell of 48 formula units, Al44In4N48. Structures were searched with the learned potential PET-MAD, which also proposed the steps, and relaxed on r²SCAN+rVV10's forces at the k-point (¼, ¼, ¼). Values in r²SCAN, PBEsol and LDA are each relaxed again in that functional, on its own lattice, and HSE06's are single points on the r²SCAN+rVV10 structures. Energies, gaps and charges are taken on four k-points that include Γ, after a search for lower electronic states, which also tries spin in the main method, and in the others if the gap is narrow. A gap is between the last filled and the first empty level there, a defect's included. The smooth cutoff is centred at 570 eV, or 510 eV in HSE06. The cell's size and c/a are free, and it keeps its hexagonal shape. The cations are in one fixed quasi-random arrangement. Coordinations are Hoppe's effective ones, with their weighted bond lengths. The dopants' and vacancies' sites aren't searched again in the reversed state, so it can differ in energy. Uniform reversal is a climbing elastic band on which the columns of atoms along c are held in step. The atoms are otherwise free. A barrier is its top over the starting state. That top wasn't tested for a second unstable direction, so a lower way may lie beside it. The polarisation is half the charge that a reversal moves along c, by Berry phases. Those phases, and the images' and the reversed state's energies, are at (¼, ¼, ¼). The steepest slope is the field along c at which the band's own path would run downhill throughout. Nothing is relaxed in a field, so it only estimates the intrinsic coercive field. Real films switch by nuclei and moving walls, at lower fields. The free path holds no atoms, and its barrier depends on the cell's size. It was searched with PET-MAD, on which its way between the saddles rests. The other methods have only the saddle that is highest in the main one.", "known_errors": ["The checks against measurements give mean differences, for r²SCAN+rVV10 unless another method is named. Our marks were set beforehand. A value's is in brackets, and changes between compositions or stresses have to be within 50% of their size, with 80% going the right way.", "The polarisation, against the remanent one of AlScN, AlBN, AlYN, AlGdN, GaScN and ZnMgO films: 7% off on 15 values (mark 10%); the changes are 37% off; 6 of 6 go the right way. This met our marks.", "The steepest slope of a uniform reversal's energy against its polarisation, in stress-free cells, against alloy films' coercive fields: 4.0 times as large on 9 values (mark 50%). This missed our marks. In clamped AlScN it's 6 times. Films switch by nuclei and moving walls.", "That slope's relative changes, against those of coercive fields: the changes are 39% off; 12 of 14 go the right way. This met our marks.", "Barriers have no measured values. Other dopants weren't checked, nor the effects of vacancies.", "VASP's r²SCAN+rVV10 differs by 1% on 6 barriers (of 228 meV per formula unit on average).", "In undoped crystals, on 24 barriers (of 409 meV per formula unit on average), the differences from the RPA are 3% for r²SCAN+rVV10, 4% for r²SCAN, 8% for PBEsol, 4% for LDA and 2% for HSE06.", "The free path is searched twice, the second time harder, and the lower sound one is kept. ", "Our DFT code warns that the Berry phases' mesh is coarse, but 2×2×4 k-points changed 7 polarisations by 0.2% at most.", "Another quasi-random arrangement of the dopants changed 12 uniform barriers by 4% on average, and 19 meV per formula unit at most."], "starting_state": {"r²SCAN+rVV10": {"a_A": 3.138, "c_A": 5.038, "c_over_a": 1.605, "mean_u": 0.381, "least_and_most_buckling_of_a_column_A": [0.5, 0.65], "volume_per_cation_site_A3": 21.48, "by_element": {"Al": {"coordination": 4.0, "bond_A": 1.895, "bader_charge_e": 2.5}, "In": {"coordination": 4.0, "bond_A": 2.102, "bader_charge_e": 1.55}, "N": {"coordination": 3.9, "bond_A": 1.904, "bader_charge_e": -2.42}}}, "gap_eV": {"r²SCAN+rVV10": 4.02, "HSE06": 4.8}}, "uniform_reversal": {"by the layered hexagonal structure": {"motion": "Each buckled layer flattens, and buckles the other way.", "barrier_meV_per_formula_unit": {"r²SCAN+rVV10": 267.8, "r²SCAN": 277.6, "PBEsol": 234.9, "LDA": 237.0, "HSE06": 267.1}, "polarisation_uC_per_cm2": {"r²SCAN+rVV10": 132.7, "r²SCAN": 132.4, "PBEsol": 131.8, "LDA": 134.1}, "steepest_slope_as_a_field_there_and_back_MV_per_cm": {"r²SCAN+rVV10": [33.9, 33.9], "r²SCAN": [34.5, 34.6], "PBEsol": [30.1, 30.1], "LDA": [30.7, 30.7]}, "reversed_state's_energy_meV_per_formula_unit": {"r²SCAN+rVV10": -0.1, "r²SCAN": -0.1, "PBEsol": -0.1, "LDA": -0.1}, "r²SCAN+rVV10": {"anions'_mean_travel_against_the_cations_A": 1.199, "effective_charge_of_an_anion_over_that_travel_e": -2.97, "images": {"charge_switched_uC_per_cm2": [0.0, 8.2, 19.2, 35.6, 59.3, 91.4, 133.4, 174.8, 206.6, 230.0, 246.2, 257.2, 265.4], "energy_meV_per_formula_unit": [0.0, 19.6, 68.3, 139.4, 214.3, 261.9, 268.1, 261.5, 213.4, 138.5, 68.2, 19.5, -0.1], "largest_force_left_eV_per_A": 0.04}}, "top": {"r²SCAN+rVV10": {"a_A": 3.323, "c_A": 4.23, "c_over_a": 1.273, "mean_u": 0.5006, "least_and_most_buckling_of_a_column_A": [0.0, 0.0], "volume_per_cation_site_A3": 20.23, "by_element": {"Al": {"coordination": 4.6, "bond_A": 1.95, "bader_charge_e": 2.52}, "In": {"coordination": 4.8, "bond_A": 2.132, "bader_charge_e": 1.66}, "N": {"coordination": 4.5, "bond_A": 1.96, "bader_charge_e": -2.45}}}, "gap_eV": {"r²SCAN+rVV10": 3.29, "HSE06": 4.05}}}}, "lowest_free_path_found": {"search": "PET-MAD relaxed 10 paths, towards 1 reversed state. The one that was kept, by its r²SCAN+rVV10 top, began as the route by the layered hexagonal structure, taken by single columns. It has 21 high summits in PET-MAD, of which r²SCAN+rVV10 refined 1.", "barrier_meV_per_formula_unit": {"r²SCAN+rVV10": 90.5, "r²SCAN": 86.8, "PBEsol": 88.4, "LDA": 92.2, "HSE06": 87.2}, "r²SCAN+rVV10": {"barrier_eV_per_cell": 4.34, "barrier_over_the_lowest_uniform_one": 0.34, "columns_at_the_top": {"under a fifth of the way": 7, "on their way": 1, "over four fifths of the way": 16}}, "top": {"r²SCAN+rVV10": {"a_A": 3.151, "c_A": 5.094, "c_over_a": 1.617, "mean_u": 0.5456, "least_and_most_buckling_of_a_column_A": [-0.66, 0.67], "volume_per_cation_site_A3": 21.9, "by_element": {"Al": {"coordination": 3.9, "bond_A": 1.89, "bader_charge_e": 2.5}, "In": {"coordination": 3.9, "bond_A": 2.108, "bader_charge_e": 1.56}, "N": {"coordination": 3.8, "bond_A": 1.898, "bader_charge_e": -2.42}}}, "gap_eV": {"r²SCAN+rVV10": 3.64, "HSE06": 4.39}}}, "changes": {"from": "AlN with In on 8.33% of the cation sites, stress-free", "the barrier to uniform reversal by the layered hexagonal structure, in meV per formula unit": {"r²SCAN+rVV10": 1.4, "r²SCAN": 1.5, "PBEsol": 1.2, "LDA": 1.2, "HSE06": 1.4, "methods_agree_on_the_sign": "too close to tell"}, "the barrier on the lowest free path found, in meV per formula unit": {"r²SCAN+rVV10": -2.3, "r²SCAN": -1.9, "PBEsol": -2.4, "LDA": -2.5, "HSE06": -1.7, "methods_agree_on_the_sign": "too close to tell"}, "the polarisation that reverses by the layered hexagonal structure, in μC/cm²": {"r²SCAN+rVV10": 0.2, "r²SCAN": 0.1, "PBEsol": 0.1, "LDA": 0.2, "methods_agree_on_the_sign": "too close to tell"}}, "r²SCAN+rVV10_structure_at_the_top_by_the_layered_hexagonal_structure": {"cell_A": [[9.97, 0.0, 0.0], [0.0, 11.512, 0.0], [0.0, 0.0, 8.46]], "fractional_positions": {"Al": "0.0001 0.0007 0.9688; 0.1595 0.2468 0.9694; 0.9992 0.1659 0.2211; 0.1616 0.4144 0.2268; 0.0024 0.9998 0.4710; 0.1634 0.2488 0.4709; 0.9990 0.1661 0.7188; 0.1621 0.4143 0.7138; 0.9973 0.5002 0.9698; 0.1633 0.7532 0.9692; 0.0010 0.6660 0.2208; 0.1620 0.9167 0.2205; 0.0000 0.5011 0.4705; 0.1642 0.7512 0.4713; 0.0009 0.6658 0.7194; 0.1636 0.9163 0.7199; 0.3262 0.9986 0.9646; 0.3270 0.1678 0.2266; 0.5028 0.4199 0.2291; 0.3260 0.9996 0.4760; 0.4989 0.2525 0.4705; 0.3288 0.1664 0.7140; 0.5026 0.4196 0.7118; 0.5021 0.7482 0.9646; 0.3300 0.6670 0.2263; 0.3302 0.5001 0.4708; 0.4992 0.7437 0.4761; 0.3306 0.6692 0.7147; 0.4971 0.9150 0.7230; 0.6743 0.9993 0.9658; 0.8393 0.2531 0.9691; 0.6740 0.1719 0.2203; 0.8356 0.4184 0.2219; 0.8379 0.2550 0.4707; 0.6719 0.1700 0.7189; 0.8350 0.4183 0.7183; 0.6735 0.5033 0.9696; 0.8358 0.7476 0.9691; 0.6700 0.6639 0.2213; 0.8411 0.9135 0.2151; 0.6701 0.5012 0.4708; 0.8369 0.7461 0.4708; 0.6694 0.6660 0.7192; 0.8386 0.9131 0.7242", "In": "0.4991 0.2470 0.9701; 0.3276 0.5027 0.9703; 0.4979 0.9151 0.2183; 0.6701 0.9994 0.4715", "N": "0.0005 0.0007 0.2188; 0.1634 0.2502 0.2251; 0.9981 0.1649 0.4701; 0.1627 0.4149 0.4712; 0.9999 0.0013 0.7216; 0.1637 0.2493 0.7158; 0.9983 0.1651 0.9704; 0.1499 0.4075 0.9700; 0.0000 0.5013 0.2216; 0.1650 0.7513 0.2231; 0.0013 0.6650 0.4700; 0.1640 0.9163 0.4726; 0.0000 0.5013 0.7193; 0.1640 0.7507 0.7180; 0.0019 0.6654 0.9709; 0.1626 0.9160 0.9684; 0.3172 0.0063 0.2210; 0.4988 0.2495 0.2338; 0.3308 0.1660 0.4723; 0.5013 0.4205 0.4697; 0.3291 0.0003 0.7206; 0.4988 0.2505 0.7071; 0.3161 0.1604 0.9688; 0.5141 0.4259 0.9716; 0.3293 0.4990 0.2347; 0.5011 0.7329 0.2213; 0.3299 0.6676 0.4725; 0.4843 0.9083 0.4851; 0.3307 0.4996 0.7068; 0.5014 0.7457 0.7203; 0.3306 0.6836 0.9691; 0.4993 0.9173 0.9572; 0.6839 0.0067 0.2068; 0.8380 0.2542 0.2205; 0.6706 0.1820 0.4714; 0.8361 0.4190 0.4710; 0.6704 0.9998 0.7310; 0.8374 0.2533 0.7197; 0.6841 0.1629 0.9681; 0.8342 0.4184 0.9697; 0.6709 0.4999 0.2247; 0.8345 0.7480 0.2187; 0.6694 0.6674 0.4723; 0.8502 0.9068 0.4712; 0.6695 0.5006 0.7164; 0.8354 0.7475 0.7218; 0.6696 0.6673 0.9688; 0.8386 0.9122 0.9683"}}, "run_times": ["one route's r²SCAN+rVV10 relaxations and elastic bands in our DFT code, with starts and steps from PET-MAD (96 atoms): 640 s on 4 vCPUs (AMD EPYC).", "a search for paths with PET-MAD, and its r²SCAN+rVV10 saddles in our DFT code (96 atoms): 2,443 s on 8 vCPUs (AMD EPYC).", "a search for paths with PET-MAD, and its r²SCAN+rVV10 saddles in our DFT code (96 atoms): 6,231 s on 16 vCPUs (Intel Xeon).", "r²SCAN+rVV10 single points in our DFT code, with a search for lower electronic states and Bader charges (96 atoms): 461 s on 8 vCPUs (Intel Xeon).", "the phases, bands and saddle relaxed again in r²SCAN, in our DFT code, with steps from PET-MAD (96 atoms): 375 s on 8 vCPUs (AMD EPYC).", "r²SCAN single points in our DFT code, with a search for lower electronic states (96 atoms): 117 s on 8 vCPUs (Intel Xeon).", "the phases, bands and saddle relaxed again in PBEsol, in our DFT code, with steps from PET-MAD (96 atoms): 225 s on 8 vCPUs (AMD EPYC).", "PBEsol single points in our DFT code, with a search for lower electronic states (96 atoms): 106 s on 8 vCPUs (Intel Xeon).", "the phases, bands and saddle relaxed again in LDA, in our DFT code, with steps from PET-MAD (96 atoms): 316 s on 8 vCPUs (AMD EPYC).", "LDA single points in our DFT code, with a search for lower electronic states (96 atoms): 45 s on 8 vCPUs (AMD EPYC).", "HSE06 single points in our DFT code, with a search for lower electronic states (96 atoms): 30 s on one H100.", "r²SCAN+rVV10 single points in our DFT code, with a search for lower electronic states and Berry phases (96 atoms): 92 s on 8 vCPUs (AMD EPYC).", "r²SCAN single points in our DFT code, with a search for lower electronic states and Berry phases (96 atoms): 176 s on 8 vCPUs (Intel Xeon).", "PBEsol single points in our DFT code, with a search for lower electronic states and Berry phases (96 atoms): 99 s on 8 vCPUs (Intel Xeon).", "LDA single points in our DFT code, with a search for lower electronic states and Berry phases (96 atoms): 69 s on 8 vCPUs (AMD EPYC)."]}